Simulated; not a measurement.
{"formula": "AcMgHgH", "space_group": "P4/nmm", "property": "electric field gradients and quadrupole couplings", "method": {"name": "r²SCAN", "program": "dft", "known_error": "In our tests on 74 crystals, 83 quadrupole couplings of various elements lay typically 10% from the measured ones, and within 25% four times in five, though small ones can be far off."}, "notes": ["Spin–orbit coupling is left out, which can move the gradients at and beside Hg. In our tests it moved some heavy elements' by next to nothing, and Bi's in Bi₂Se₃ by over half.", "Our tests had no ²H."], "caution": "Some of these results are doubtful; see the notes after them.", "structure": {"origin_choice": 2, "cell": {"a": 4.46, "c": 9.102}, "sites": [["Ac", "2c", 0.25, 0.25, 0.3549], ["Mg", "2a", 0.75, 0.25, 0], ["Hg", "2c", 0.25, 0.25, 0.7946], ["H", "2b", 0.75, 0.25, 0.5]], "relaxed_in": "r²SCAN", "starting_structure": "a calculated one from the Alexandria database"}, "values": {"sites": null}, "ground_state": {"method": "r²SCAN", "program": "dft", "energy_above_hull_meV_per_atom": 0, "magnetic_order": "none"}, "notes_on_the_results": {"notes": ["The gradients are for atoms at rest. Vzz is the tensor's principal value of largest size, in 10²¹ V/m², and η its asymmetry. C_Q is the size of eQVzz/h, for ²⁰¹Hg, which has spin 3/2 and Q = +387 mb (Stone, IAEA, INDC(NDS)-0833, 2021). None is given as a value, since a gradient at Hg didn't settle.", "The gradient at Hg didn't settle, since its Vzz of about −1.04 changes by 1.91 on a coarser mesh of k-points.", "Vzz at other sites: Ac +6.82, Mg −0.88, H −0.10.", "At another element's site that isn't called unsure, a coarser mesh of k-points may change the gradient by up to a quarter, or by 0.04 × 10²¹ V/m² where it is small."]}, "run_times": {"this_property": ["r²SCAN single point with electric field gradients (8 atoms, 2,250 k-points, 800 eV cutoff): 54 s on 16 vCPUs (Intel Xeon).", "r²SCAN single point with electric field gradients (8 atoms, 980 k-points, 800 eV cutoff): 96 s on 4 vCPUs (Intel Xeon).", "Together these used 21 vCPU-minutes."]}}